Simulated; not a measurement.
{"molecule": "ZrCl3(OSiH3)", "what": "How trichloro(siloxo)zirconium ionises, takes up an electron and breaks into ions, in the gas", "formula": "H3Cl3OSiZr", "ligands": {"OSiH3": "siloxo"}, "about": "Each species is calculated as one molecule in vacuum, in its lowest form found. Molecules are chosen to fill series, and some have never been made.", "series": ["The ions of MCl3(OSiH3), in the gas", "The ions of ZrCl3X, in the gas", "Ions by the loss of Cl from MCl3(OSiH3), in the gas", "Ions by the loss of Cl from ZrCl3X, in the gas", "Ions by the loss of OSiH3 from MCl3(OSiH3), in the gas", "Ions by the loss of X from ZrCl3X, in the gas"], "method": {"program": "PySCF 2.15.1, with density fitting. Our own code converges most of its orbitals, by direct minimisation, moves the atoms, and does some of its sums in a faster order.", "structures": "Relaxed in ωB97X-D3(BJ) and def2-TZVP (def2-SVP on C and H past 12 atoms), with core potentials beyond Kr, and with diffuse s and p functions for an anion. Differences of its forces gave the harmonic vibrations. Hirshfeld's charges and spins rest on spherical, spin-restricted Hartree–Fock atoms in their ground configurations, with fractional fillings.", "search": "A neutral's shapes, conformers and spins were searched with the learned potential OrbMol-v2, and then with DFT. Each ion was relaxed in its likely spins, first in def2-SVP, from the neutral's structure, from forms that the potential proposed and, with up to 8 atoms, from stretched and bent ones. It's the lowest form that any start reached, even if its bonds changed. Other isomers weren't searched for, and may lie lower.", "energies": "Differences of single points on those structures, with all electrons and scalar relativity (X2C), in x2c-TZVPPall with diffuse s, p and d functions (on H, x2c-TZVPall with a diffuse s). Each electronic state is the lowest found in ωB97X-D3(BJ), and the other methods start from it. Open shells are unrestricted, and so is a singlet where that was found to lower it. The main method is ωB97M-V, whose VV10 term is added after convergence, and B2GP-PLYP is a double hybrid. Each species has the spin that is lowest in ωB97M-V, unless all three other functionals put another lower. PBE0, and r²SCAN more so, tend to spread a hole or an extra electron too widely, which makes such ions too stable. An anion counts only if it holds its electron, in ωB97M-V and at its own structure, since the energy of one that doesn't depends on the basis.", "CCSD(T)": "On BHandHLYP's determinant of the same state, in x2c-QZVPPall with diffuse s to f functions (on H, x2c-TZVPPall with diffuse s and p). The empty orbitals are cut to the natural ones with fillings over about 10⁻⁴, and MP2 adds the rest. The valence is correlated, with the outer core of groups 1 to 12 and the filled d shell of groups 13 and 14. It isn't extrapolated to a complete basis.", "shared_terms": "Every method's value includes the same spin–orbit shift, from two-component X2C with Boettger's screening, in a split-valence basis, with 30% exact and 70% non-collinear Slater exchange, whose spin part is scaled where a transition metal's spin would otherwise change. In tests that scaling itself lowered a state by up to 0.14 eV (2% of an ionisation energy), and which states had it isn't recorded. The shift can also miss much of a degenerate level's lowering, which matters most in small radicals of heavy metals. Adiabatic values and thresholds are for 0 K, with the same unscaled zero-point energies. Vertical ones have none. An affinity is positive where the anion lies below the neutral.", "neutrals_whose_search_was_refined_in_PBE0-D3(BJ)_in_dft": ["ZrCl3(OSiH3)", "ZrCl2(OSiH3)", "ZrCl3", "SiH3O"]}, "checks_against_measurements": ["On 24 measured vertical ionisation energies of transition metals' compounds (d⁰ and d¹⁰ halides and oxides, metallocenes and two carbonyls), ωB97M-V is off by a mean of 0.22 eV (2.3%), which passes the limit of 5% that was set beforehand, as do its trends. It had no case like this one, so this counts as unchecked.", "On 23 measured adiabatic ionisation energies of transition metals' compounds (small oxides, carbonyls, Cp compounds and three monofluorides), ωB97M-V is off by a mean of 0.22 eV (2.9%), which passes the limit of 5% that was set beforehand, as do its trends. It had no case like this one, so this counts as unchecked.", "On 36 measured adiabatic electron affinities of transition metals' compounds (mostly oxides and carbonyls, with only two halides), ωB97M-V is off by a mean of 0.20 eV (9.8%), which passes the limit of 12% that was set beforehand, as do its trends. It had no case like this one, so this counts as unchecked.", "On 14 measured vertical detachment energies (two thirds of them of metal halides' closed-shell anions), ωB97M-V is off by a mean of 0.13 eV (2.7%), but that is too few to judge. It gave no value for 1 more. Its mean signed error is -2.0%, and its largest is 0.22 eV. Its differences between related molecules are 17% off, and 5 of the 5 that are clearly not zero have the right sign. The other methods' mean errors are PBE0-D3(BJ) 11.1% on 14, r²SCAN-D4 15.0% on 14, B2GP-PLYP-D3(BJ) 5.4% on 14, CCSD(T) 1.2% on 14.", "On 16 measured thresholds of dissociative ionisation (of halomethanes, three hydrides and three carbonyls), ωB97M-V is off by a mean of 0.25 eV (2.1%), which passes the limit of 3% that was set beforehand, as do its trends. It had no case like this one, so this counts as unchecked.", "Vertical affinities and the other thresholds have no check of their own."], "check_of_the_search": "120 of these molecules, of up to 25 atoms, were drawn at random and calculated again from other starts, with twice the search. Of 63 main-group ones, 59 kept their ionisation energies and adiabatic affinity within 0.05 eV (about 0.5% of an ionisation energy), and in 1 a value changed by over 0.2 eV or only one search found the ion. Of 57 with a transition metal, 54 kept their ionisation energies and adiabatic affinity within 0.05 eV (about 0.5% of an ionisation energy), and in none a value changed by over 0.2 eV or only one search found the ion.", "check_in_a_second_code": "Psi4 1.11 repeated ωB97M-V's single points for 56 small molecules drawn at random, from its own first guess and with no search for the electronic state. Of 99 adiabatic ionisation energies and affinities, 88 agree within 0.02 eV (about 0.2% of an ionisation energy, or 1% of an affinity), and 9 differ by over 0.1 eV. In 8 of those Psi4's total energies are the higher, as they would be if it stopped in a higher state. The median difference is 0.3 meV. ", "doubts": ["Some of these results are doubtful; see the notes after them."], "ionisation": {"vertical_ionisation_energy": {"eV": {"ωB97M-V": 11.63, "PBE0-D3(BJ)": 11.01, "r²SCAN-D4": 10.61, "B2GP-PLYP-D3(BJ)": 11.69, "CCSD(T)": 11.75}, "agreement": "They agree on its sign, and span 1.14 eV (10% of ωB97M-V's).", "of_which_eV": {"spin–orbit": -0.02}}, "adiabatic_ionisation_energy": {"eV": {"ωB97M-V": 10.88, "PBE0-D3(BJ)": 10.69, "r²SCAN-D4": 10.67, "B2GP-PLYP-D3(BJ)": 10.86, "CCSD(T)": 10.98}, "agreement": "They agree on its sign, and span 0.31 eV (3% of ωB97M-V's).", "of_which_eV": {"zero-point": 0.0, "spin–orbit": 0.0}}, "the_ion's_relaxation_from_the_neutral's_structure_in_ωB97M-V_eV": -0.77, "the_orbital_that_is_emptied_in_ωB97M-V": {"percent_on": {"Cl 3p": 37, "O 2p": 32, "H 1s": 22, "Si 3p": 6}, "rms_radius_Å": 2.6, "without_that_electron_it_is_a": "doublet"}}, "attachment": {"vertical_electron_affinity": {"eV": {"ωB97M-V": 0.53, "PBE0-D3(BJ)": 0.51, "r²SCAN-D4": 0.38, "B2GP-PLYP-D3(BJ)": 0.36, "CCSD(T)": 0.4}, "agreement": "They agree on its sign, and span 0.17 eV (32% of ωB97M-V's).", "of_which_eV": {"spin–orbit": 0.01}}, "adiabatic_electron_affinity": {"eV": {"ωB97M-V": 1.32, "PBE0-D3(BJ)": 1.23, "r²SCAN-D4": 1.21, "B2GP-PLYP-D3(BJ)": 1.16, "CCSD(T)": 1.22}, "agreement": "They agree on its sign, and span 0.16 eV (12% of ωB97M-V's).", "of_which_eV": {"zero-point": 0.04, "spin–orbit": 0.0}}, "anion's_vertical_detachment_energy": {"eV": {"ωB97M-V": 2.19, "PBE0-D3(BJ)": 2.12, "r²SCAN-D4": 2.04, "B2GP-PLYP-D3(BJ)": 2.04, "CCSD(T)": 2.09}, "agreement": "They agree on its sign, and span 0.15 eV (7% of ωB97M-V's).", "of_which_eV": {"spin–orbit": 0.0}}, "the_ion's_relaxation_from_the_neutral's_structure_in_ωB97M-V_eV": -0.75, "the_extra_electron's_orbital_in_the_relaxed_anion_in_ωB97M-V": {"percent_on": {"Zr 4d": 69, "Zr 5s": 12, "Cl 3p": 10, "beyond the free atoms' filled and partly filled shells": 7}, "rms_radius_Å": 1.7, "without_that_electron_it_is_a": "singlet"}}, "breaking": {"a_threshold_is": "The least energy that an electron has to bring, for two parts at rest in their lowest forms. An ion can appear later than that, since no barrier or rate of breaking is calculated, and attachment happens only at the molecule's resonances, which aren't calculated either. A negative threshold means that the step gives out energy. To break a bond into neutrals or an ion pair, an electron usually has to excite the molecule first, which can take several eV more than the energy given. Only the breaks that are listed were calculated, and another, such as one within a ligand or the loss of H2 or HX, may need less.", "breaks": [{"parts": [{"species": "ZrCl2(OSiH3)", "name": "dichloro(siloxo)zirconium", "spins": {"ZrCl2(OSiH3)": "doublet", "ZrCl2(OSiH3)⁺": "singlet", "ZrCl2(OSiH3)⁻": "singlet"}, "in_ωB97M-V_eV": {"adiabatic ionisation energy": 7.31, "adiabatic electron affinity": 1.18}}, {"species": "Cl", "name": "chlorine atom", "spins": {"Cl": "doublet", "Cl⁺": "triplet", "Cl⁻": "singlet"}, "in_ωB97M-V_eV": {"adiabatic ionisation energy": 12.99, "adiabatic electron affinity": 3.59}}], "thresholds": [{"bond dissociation energy at 0 K": "ZrCl3(OSiH3) → ZrCl2(OSiH3) + Cl", "eV": {"ωB97M-V": 4.96, "PBE0-D3(BJ)": 4.95, "r²SCAN-D4": 5.02, "B2GP-PLYP-D3(BJ)": 5.03, "CCSD(T)": 4.98}, "agreement": "They agree on its sign, and span 0.08 eV (2% of ωB97M-V's).", "of_which_eV": {"zero-point": -0.05, "spin–orbit": -0.04}}, {"dissociative ionisation": "e⁻ + ZrCl3(OSiH3) → ZrCl2(OSiH3)⁺ + Cl + 2 e⁻", "eV": {"ωB97M-V": 12.28, "PBE0-D3(BJ)": 12.21, "r²SCAN-D4": 12.26, "B2GP-PLYP-D3(BJ)": 12.28, "CCSD(T)": 12.3}, "agreement": "They agree on its sign, and span 0.09 eV (1% of ωB97M-V's).", "of_which_eV": {"zero-point": -0.03, "spin–orbit": -0.04}, "dissociation_energy_of_ZrCl3(OSiH3)⁺_into_these_in_ωB97M-V_eV": 1.4}, {"dissociative ionisation": "e⁻ + ZrCl3(OSiH3) → ZrCl2(OSiH3) + Cl⁺ + 2 e⁻", "eV": {"ωB97M-V": 17.95, "PBE0-D3(BJ)": 17.93, "r²SCAN-D4": 18.05, "B2GP-PLYP-D3(BJ)": 17.91, "CCSD(T)": 17.88}, "agreement": "They agree on its sign, and span 0.17 eV (1% of ωB97M-V's).", "of_which_eV": {"zero-point": -0.05, "spin–orbit": -0.01}, "dissociation_energy_of_ZrCl3(OSiH3)⁺_into_these_in_ωB97M-V_eV": 7.07}, {"dissociative attachment": "e⁻ + ZrCl3(OSiH3) → ZrCl2(OSiH3)⁻ + Cl", "eV": {"ωB97M-V": 3.78, "PBE0-D3(BJ)": 3.93, "r²SCAN-D4": 4.04, "B2GP-PLYP-D3(BJ)": 3.9, "CCSD(T)": 3.73}, "agreement": "They agree on its sign, and span 0.31 eV (8% of ωB97M-V's).", "of_which_eV": {"zero-point": -0.07, "spin–orbit": -0.04}, "dissociation_energy_of_ZrCl3(OSiH3)⁻_into_these_in_ωB97M-V_eV": 5.1}, {"dissociative attachment": "e⁻ + ZrCl3(OSiH3) → ZrCl2(OSiH3) + Cl⁻", "eV": {"ωB97M-V": 1.38, "PBE0-D3(BJ)": 1.43, "r²SCAN-D4": 1.45, "B2GP-PLYP-D3(BJ)": 1.52, "CCSD(T)": 1.46}, "agreement": "They agree on its sign, and span 0.14 eV (10% of ωB97M-V's).", "of_which_eV": {"zero-point": -0.05, "spin–orbit": 0.0}, "dissociation_energy_of_ZrCl3(OSiH3)⁻_into_these_in_ωB97M-V_eV": 2.69}, {"ion pair": "e⁻ + ZrCl3(OSiH3) → ZrCl2(OSiH3)⁺ + Cl⁻ + e⁻", "eV": {"ωB97M-V": 8.69, "PBE0-D3(BJ)": 8.69, "r²SCAN-D4": 8.69, "B2GP-PLYP-D3(BJ)": 8.78, "CCSD(T)": 8.78}, "agreement": "They agree on its sign, and span 0.09 eV (1% of ωB97M-V's).", "of_which_eV": {"zero-point": -0.03, "spin–orbit": 0.0}}]}, {"parts": [{"species": "ZrCl3", "name": "zirconium trichloride", "spins": {"ZrCl3": "doublet", "ZrCl3⁺": "singlet", "ZrCl3⁻": "singlet"}, "in_ωB97M-V_eV": {"adiabatic ionisation energy": 7.89, "adiabatic electron affinity": 1.42}}, {"species": "SiH3O", "name": "siloxy radical", "spins": {"SiH3O": "doublet", "SiH3O⁺": "singlet", "SiH3O⁻": "singlet"}, "in_ωB97M-V_eV": {"adiabatic ionisation energy, to SiH3O⁺ (rearranged)": 6.13, "adiabatic electron affinity": 3.17}, "notes": ["SiH3O⁺ has 1 stretched or broken Si–H bond (2.31 Å) and 1 new O–H contact at a bonding distance (0.97 Å).", "In the search's def2-SVP, the lowest form with the neutral's bonds is a triplet 5.1 eV higher, which may not be a minimum."]}], "thresholds": [{"bond dissociation energy at 0 K": "ZrCl3(OSiH3) → ZrCl3 + SiH3O", "eV": {"ωB97M-V": 5.65, "PBE0-D3(BJ)": 5.54, "r²SCAN-D4": 5.54, "B2GP-PLYP-D3(BJ)": 5.85, "CCSD(T)": 5.82}, "agreement": "They agree on its sign, and span 0.31 eV (5% of ωB97M-V's).", "of_which_eV": {"zero-point": -0.11, "spin–orbit": 0.0}}, {"dissociative ionisation": "e⁻ + ZrCl3(OSiH3) → ZrCl3⁺ + SiH3O + 2 e⁻", "eV": {"ωB97M-V": 13.54, "PBE0-D3(BJ)": 13.36, "r²SCAN-D4": 13.31, "B2GP-PLYP-D3(BJ)": 13.68, "CCSD(T)": 13.71}, "agreement": "They agree on its sign, and span 0.40 eV (3% of ωB97M-V's).", "of_which_eV": {"zero-point": -0.09, "spin–orbit": 0.0}, "dissociation_energy_of_ZrCl3(OSiH3)⁺_into_these_in_ωB97M-V_eV": 2.66}, {"dissociative ionisation": "e⁻ + ZrCl3(OSiH3) → ZrCl3 + SiH3O⁺ (rearranged) + 2 e⁻", "eV": {"ωB97M-V": 11.78, "PBE0-D3(BJ)": 11.83, "r²SCAN-D4": 11.93, "B2GP-PLYP-D3(BJ)": 11.96, "CCSD(T)": 11.97}, "agreement": "They agree on its sign, and span 0.19 eV (2% of ωB97M-V's).", "of_which_eV": {"zero-point": 0.0, "spin–orbit": 0.0}, "dissociation_energy_of_ZrCl3(OSiH3)⁺_into_these_in_ωB97M-V_eV": 0.91}, {"dissociative attachment": "e⁻ + ZrCl3(OSiH3) → ZrCl3⁻ + SiH3O", "eV": {"ωB97M-V": 4.23, "PBE0-D3(BJ)": 4.25, "r²SCAN-D4": 4.25, "B2GP-PLYP-D3(BJ)": 4.55, "CCSD(T)": 4.37}, "agreement": "They agree on its sign, and span 0.32 eV (8% of ωB97M-V's).", "of_which_eV": {"zero-point": -0.13, "spin–orbit": 0.0}, "dissociation_energy_of_ZrCl3(OSiH3)⁻_into_these_in_ωB97M-V_eV": 5.54}, {"dissociative attachment": "e⁻ + ZrCl3(OSiH3) → ZrCl3 + SiH3O⁻", "eV": {"ωB97M-V": 2.48, "PBE0-D3(BJ)": 2.49, "r²SCAN-D4": 2.45, "B2GP-PLYP-D3(BJ)": 2.65, "CCSD(T)": 2.56}, "agreement": "They agree on its sign, and span 0.20 eV (8% of ωB97M-V's).", "of_which_eV": {"zero-point": -0.11, "spin–orbit": 0.0}, "dissociation_energy_of_ZrCl3(OSiH3)⁻_into_these_in_ωB97M-V_eV": 3.8}, {"ion pair": "e⁻ + ZrCl3(OSiH3) → ZrCl3⁻ + SiH3O⁺ (rearranged) + e⁻", "eV": {"ωB97M-V": 10.36, "PBE0-D3(BJ)": 10.54, "r²SCAN-D4": 10.65, "B2GP-PLYP-D3(BJ)": 10.66, "CCSD(T)": 10.52}, "agreement": "They agree on its sign, and span 0.30 eV (3% of ωB97M-V's).", "of_which_eV": {"zero-point": -0.02, "spin–orbit": 0.0}}]}], "notes": ["In ωB97M-V the lowest dissociative ionisation here is e⁻ + ZrCl3(OSiH3) → ZrCl3 + SiH3O⁺ (rearranged) + 2 e⁻, at 11.78 eV. It's the lowest in the other methods too.", "Of the thresholds given, the lowest whose ion keeps its own bonds is e⁻ + ZrCl3(OSiH3) → ZrCl2(OSiH3)⁺ + Cl + 2 e⁻, at 12.28 eV.", "In ωB97M-V the lowest dissociative attachment here is e⁻ + ZrCl3(OSiH3) → ZrCl2(OSiH3) + Cl⁻, at 1.38 eV. It's the lowest in the other methods too."]}, "structures": [{"species": "ZrCl3(OSiH3)", "spin": "singlet", "in_ωB97X-D3(BJ)": {"parts": [{"part": "Zr", "count": 1, "Hirshfeld_charge_e": 0.72}, {"part": "Cl", "count": 3, "distances_Å": {"Zr–Cl": 2.331}, "Hirshfeld_charge_e": -0.18}, {"part": "OSiH3", "count": 1, "distances_Å": {"Zr–O": 1.891}, "Hirshfeld_charge_e": -0.17}], "angles_degrees": {"Cl–Zr–Cl": [110, 111], "Cl–Zr–O": [108, 109]}, "zero_point_energy_eV": 0.912, "atoms_Å": "Zr 0.000 0.000 0.000; Cl 1.824 0.262 1.428; Cl -1.376 1.881 0.086; Cl -1.202 -1.918 0.560; Si 1.261 -0.385 -3.292; O 0.653 -0.194 -1.765; H 0.728 0.695 -4.152; H 2.737 -0.307 -3.226; H 0.839 -1.707 -3.807"}}, {"species": "ZrCl3(OSiH3)⁺", "spin": "doublet", "⟨S²⟩_in_ωB97M-V": 0.76, "starts_relaxed": {"by the learned potential": 20, "by DFT": 3}, "in_ωB97X-D3(BJ)": {"parts": [{"part": "Zr", "count": 1, "Hirshfeld_charge_e": 0.91, "Hirshfeld_spin": 0.0}, {"part": "Cl", "count": 2, "distances_Å": {"Zr–Cl": 2.426}, "Hirshfeld_charge_e": 0.09, "Hirshfeld_spin": 0.5}, {"part": "Cl", "count": 1, "distances_Å": {"Zr–Cl": 2.285}, "Hirshfeld_charge_e": -0.08, "Hirshfeld_spin": 0.0}, {"part": "OSiH3", "count": 1, "distances_Å": {"Zr–O": 1.842}, "Hirshfeld_charge_e": -0.02, "Hirshfeld_spin": 0.0}], "angles_degrees": {"Cl–Zr–Cl": [67, 119], "Cl–Zr–O": [114, 115]}, "zero_point_energy_eV": 0.909, "atoms_Å": "Zr 0.000 0.000 0.000; Cl 1.275 1.442 1.477; Cl -1.132 2.077 0.539; Cl -0.834 -1.969 0.804; Si 1.233 -0.284 -3.322; O 0.644 -0.107 -1.722; H 1.185 1.064 -3.913; H 2.604 -0.803 -3.176; H 0.321 -1.235 -3.980"}}, {"species": "ZrCl3(OSiH3)⁻", "spin": "doublet", "⟨S²⟩_in_ωB97M-V": 0.75, "starts_relaxed": {"by the learned potential": 20, "by DFT": 3}, "in_ωB97X-D3(BJ)": {"parts": [{"part": "Zr", "count": 1, "Hirshfeld_charge_e": 0.43, "Hirshfeld_spin": 0.84}, {"part": "Cl", "count": 3, "distances_Å": {"Zr–Cl": 2.438}, "Hirshfeld_charge_e": -0.35, "Hirshfeld_spin": 0.04}, {"part": "OSiH3", "count": 1, "distances_Å": {"Zr–O": 1.991}, "Hirshfeld_charge_e": -0.38, "Hirshfeld_spin": 0.04}], "angles_degrees": {"Cl–Zr–Cl": [98, 99, 135], "Cl–Zr–O": [98, 136]}, "zero_point_energy_eV": 0.869, "atoms_Å": "Zr 0.000 0.000 0.000; Cl 2.078 0.533 1.158; Cl -1.429 1.719 0.986; Cl -1.574 -1.860 0.074; Si 1.292 -0.569 -3.305; O 0.771 -0.362 -1.799; H 0.674 0.409 -4.250; H 2.771 -0.395 -3.409; H 0.975 -1.932 -3.822"}}], "notes_on_the_results": {"doubts": ["The methods disagree on the spin of ZrCl3⁻: the triplet is lower in PBE0-D3(BJ), by up to 0.02 eV. The relaxed ZrCl3⁻ is taken as the singlet in every method.", "In the reference determinant of B2GP-PLYP-D3(BJ), ZrCl3⁻ is a mixture of spins (⟨S²⟩ is 0.62, against 0.00 for a pure singlet), which makes B2GP-PLYP-D3(BJ) less sure."]}, "run_times": ["ωB97X-D3(BJ) relaxations of a neutral species, with its vibrations, and its single points in four functionals and with spin–orbit coupling, and its ions at that structure, its Hartree–Fock orbitals and its dipole in small fields, in PySCF, 2 runs (8 to 9 atoms): 578 to 919 s each on 8 vCPUs (AMD EPYC).", "CCSD(T) in a quadruple-zeta basis, in PySCF, 18 runs (4 to 9 atoms): 79 to 6,884 s each on 16 vCPUs (AMD EPYC, Intel Xeon).", "search over the ions' shapes, conformers and spins, with the learned potential OrbMol-v2, 4 runs (4 to 9 atoms): 20 to 43 s each on 4 vCPUs (AMD EPYC).", "ωB97X-D3(BJ) relaxations of a cation, with its vibrations, and its single points in four functionals and with spin–orbit coupling, in PySCF, 2 runs (8 to 9 atoms): 495 to 655 s each on 8 vCPUs (AMD EPYC, Intel Xeon).", "ωB97X-D3(BJ) relaxations of an anion, with its vibrations, and its single points in four functionals and with spin–orbit coupling, in PySCF, 2 runs (8 to 9 atoms): 1,083 to 1,169 s each on 8 vCPUs (AMD EPYC).", "ωB97X-D3(BJ) relaxations of a neutral species, with its vibrations, and its single points in four functionals and with spin–orbit coupling, and its ions at that structure, its Hartree–Fock orbitals and its dipole in small fields, in PySCF, 3 runs (1 to 5 atoms): 20 to 479 s each on 4 vCPUs (AMD EPYC).", "CCSD(T) in a quadruple-zeta basis, in PySCF, 6 runs (1 to 5 atoms): 6 to 59 s each on 4 vCPUs (AMD EPYC, Intel Xeon).", "ωB97X-D3(BJ) relaxations of a cation, with its vibrations, and its single points in four functionals and with spin–orbit coupling, in PySCF, 3 runs (1 to 5 atoms): 14 to 255 s each on 4 vCPUs (AMD EPYC).", "ωB97X-D3(BJ) relaxations of an anion, with its vibrations, and its single points in four functionals and with spin–orbit coupling, in PySCF, 3 runs (1 to 5 atoms): 13 to 1,141 s each on 4 vCPUs (AMD EPYC)."]}